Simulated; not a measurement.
{"formula": "Be2Si2AsP3", "space_group": "C2", "property": "point defect", "of": {"defect": "Li on Be's site"}, "method": {"name": "DD-RSH-CAM supercell at one k-point, with the atoms held where r²SCAN left them after a search in PBEsol, and corrected for its size", "program": "VASP 6.6.1, with our DFT code for the band gap and the permittivities, and pydefect 0.10.1 for the correction", "known_error": "Four deep acceptors' levels were 0.4 to 1.2 eV deeper than measured."}, "notes": ["Charges from +1 to −1 were calculated, in a supercell of 48 atoms whose images lie 9.7 Å apart. There, at one mean-value k-point, away from Γ, VASP relaxed eight defect structures with PBEsol, and then, with r²SCAN, the best at each charge that the defect held. A relaxation stops, often at its first step in the second functional, once it is predicted to gain under 4 meV more in the first or 8 meV in the second, and that gain is counted. One that runs out of steps may have up to 50 meV left. The size correction (after Kumagai and Oba) uses a static permittivity of 9.9 to 10.3 by axis.", "Only the nearest neighbours are listed, so longer bonds may be left out.", "A shallow level's depth isn't the hybrid's own, since the model takes its mass and permittivity from the study in r²SCAN.", "The remaining notes are on the crystal's structure and ground state.", "The gap in r²SCAN is typically 20 to 30% too narrow, by our tests."], "caution": "Some of these results are doubtful; see the notes after them.", "values": {"host_band_gap_eV": 1.75, "stable_charges": [0, -1], "transition_levels": [{"charges": "0/-1", "above_valence_band_eV": 0.06, "below_conduction_band_eV": 1.69, "kind": "shallow acceptor"}]}, "structure": {"cell": {"a": 11.519, "b": 5.168, "c": 5.174, "beta": 116.53}, "sites": [["Be", "4c", 0.128, 0, 0.8702], ["Si", "4c", 0.1268, 0.4867, 0.3824], ["As", "2a", 0, 0.761, 0], ["P", "2b", 0, 0.2283, 0.5], ["P", "4c", 0.25, 0.2424, 0.2379]], "relaxed_in": "r²SCAN", "starting_structure": "a calculated one from the Open Quantum Materials Database"}, "ground_state": {"method": "r²SCAN", "program": "our DFT code", "energy_above_hull_meV_per_atom": 4, "magnetic_order": "none"}, "notes_on_the_results": {"notes": ["VASP then ran DD-RSH-CAM on two of the defect's structures and on the perfect cell, with the atoms held. Those are the states that were stable in r²SCAN or might become so, and the hybrid hasn't tested any other charge. The valence-band top is the perfect cell's highest level, moved by r²SCAN's step from its k-point to the true top, and the gap of 1.7 eV is DD-RSH-CAM's by our DFT code. DD-RSH-CAM's share of exact exchange falls from 100% at short range to 11% at long range, which is the inverse of the crystal's electronic permittivity, and is half way between at 0.4 Å.", "As the Fermi level rises through the gap, the defect's charge goes from 0 to −1. (0/−1) is shallow: no deeper state of its hole was found, and a hydrogen-like model with a calculated band mass of 0.45 free-electron masses binds it by roughly 0.061 eV. No positive state was found to be stable in the gap.", "Counting from the valence-band top, the study from r²SCAN's energies, in HSE06's gap of 1.7 eV, has (0/−1) shallow, about 0.061 eV from the valence-band top by a hydrogen-like model.", "At a charge of −1, it has 3 P at 2.31 Å and 1 As at 2.37 Å, where Be had 3 P at 2.18 Å and 1 As at 2.24 Å.", "In DD-RSH-CAM some of the charge is in a band at a charge of 0, so that state is left out.", "These further numbers aren't settled. A state at a charge of 0 isn't counted, since some of the charge is in a band. If it is counted, then by DD-RSH-CAM's own states, at 0 and −1, (0/−1) lies 0.39 eV above the valence-band top. The energy of so spread a hole depends on the cell. At its one k-point, the perfect crystal's highest filled level lies 0.16 eV below the valence-band top, and the hole gains up to 0.22 eV by exchange with itself."]}, "run_times": {"this_property": ["Our DFT code, r²SCAN DFPT permittivity and Born charges with their ground state (8 atoms, 144 k-points, 9×9×9 k-mesh for the density and further k-points of its own for the field's response): 37 s on 16 vCPUs (AMD EPYC).", "Our DFT code, RPA@r²SCAN dielectric matrix at one q-point with its ground state (8 atoms, 6 k-points, 1,237 empty bands, 150 eV screening cutoff): 20 s on 16 vCPUs (AMD EPYC).", "Our DFT code, DD-RSH-CAM single point (8 atoms, 128 k-points): 59 s on 16 vCPUs (AMD EPYC).", "Our DFT code, DD-RSH-CAM's screened stand-in single point with band energies (8 atoms, 128 k-points, bands at 1 k-point): 48 s on 16 vCPUs (AMD EPYC).", "Our DFT code, r²SCAN single point (8 atoms, 75 k-points): 9 s on 4 vCPUs (AMD EPYC).", "Our DFT code, HSE06 single point with band energies (8 atoms, 128 k-points, bands at 1 k-point): 62 s on 16 vCPUs (AMD EPYC).", "Our DFT code, r²SCAN single point with band energies (8 atoms, 128 k-points, bands at 4 k-points): 11 s on 4 vCPUs (AMD EPYC).", "Our DFT code, r²SCAN DFPT Γ-point phonons, permittivity and Born charges with their ground state (8 atoms, 144 k-points, 9×9×9 k-mesh for the density and further k-points of its own for the field's response): 47 s on 16 vCPUs (AMD EPYC).", "pydefect, finite-size charge corrections, 8 runs: 2 to 3 s each on 4 vCPUs (AMD EPYC), summing to 18 s.", "Its runs, timed or not, include those on the perfect crystal, and the semilocal search for the defect's structures."]}}